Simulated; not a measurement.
{"formula": "NaY(PO4)F", "space_group": "C2/m", "property": "point defect", "of": {"defect": "N on O's site", "site": ["O", "8j", 0.1938, 0.3243, 0.6544]}, "method": {"name": "HSE06 supercell at one k-point, with the atoms held where r²SCAN left them after a search in PBEsol, and corrected for its size", "program": "VASP 6.6.1, with our DFT code for the band gap and the permittivities, and pydefect 0.10.1 for the correction"}, "notes": ["Only the nearest neighbours are listed, so longer bonds may be left out.", "The remaining notes are on the crystal's structure and ground state.", "The gap in r²SCAN is typically 20 to 30% too narrow, by our tests."], "caution": "Some of these results are doubtful; see the notes after them.", "values": {"host_band_gap_eV": 7.52, "stable_charges": [2, 1, 0, -1], "transition_levels": [{"charges": "+2/+1", "above_valence_band_eV": 1.32, "below_conduction_band_eV": 6.2}, {"charges": "+1/0", "above_valence_band_eV": 1.51, "below_conduction_band_eV": 6.01}, {"charges": "0/-1", "above_valence_band_eV": 2.89, "below_conduction_band_eV": 4.63}]}, "structure": {"cell": {"a": 8.916, "b": 6.936, "c": 6.472, "beta": 105.99}, "sites": [["Na", "4g", 0, 0.205, 0], ["Y", "4i", 0.2172, 0, 0.6175], ["P", "4i", 0.346, 0, 0.2233], ["O", "4i", 0.2411, 0, 0.992], ["O", "4i", 0.4821, 0, 0.7744], ["O", "8j", 0.1938, 0.3243, 0.6544], ["F", "4i", 0.0192, 0, 0.3096]], "relaxed_in": "r²SCAN", "starting_structure": "a calculated one from the Materials Project"}, "ground_state": {"method": "r²SCAN", "program": "our DFT code", "energy_above_hull_meV_per_atom": 2, "magnetic_order": "none"}, "notes_on_the_results": {"notes": ["Charges from +3 to −1 were calculated, in a supercell of 64 atoms whose images lie 9.5 Å apart. There, at one mean-value k-point, away from Γ, VASP relaxed 18 defect structures with PBEsol, and then, with r²SCAN, the best at each charge that the defect held. A relaxation stops, often at its first step in the second functional, once it is predicted to gain under 4 meV more in the first or 8 meV in the second, and that gain is counted. One that runs out of steps may have up to 50 meV left. The size correction (after Kumagai and Oba) uses a static permittivity of 8.4 to 12.1 by axis. Of three sites it is on the one that is lowest at a charge of −1, by 0.22 and 0.27 eV in PBEsol. Its other charges were started only there, and on another site its levels may differ.", "VASP then ran HSE06 on five of the defect's structures and on the perfect cell, with the atoms held. Those are the states that were stable in r²SCAN or might become so, and the hybrid hasn't tested any other charge. The valence-band top is the perfect cell's highest level, moved by r²SCAN's step from its k-point to the true top, and the gap of 7.5 eV is HSE06's by our DFT code.", "As the Fermi level rises through the gap, the defect's charge goes from +2 to +1, then 0, then −1. (+2/+1) lies 1.32 eV above the valence-band top and 6.20 eV below the conduction-band bottom. (+1/0) lies 1.51 eV above the valence-band top and 6.01 eV below the conduction-band bottom. (0/−1) lies 2.89 eV above the valence-band top and 4.63 eV below the conduction-band bottom.", "Counting from the valence-band top, the study from r²SCAN's energies, in the same gap, has (+3/+2) at 0.01 eV; (+2/+1) at 1.22 eV; (+1/0) at 1.30 eV; (0/−1) at 2.93 eV.", "At a charge of −1, it has 1 P at 1.56 Å and 2 Y at 2.20 to 2.37 Å, where O had 1 P at 1.55 Å and 2 Y at 2.28 to 2.45 Å. At a charge of 0, with one unpaired electron and 78% of the atoms' spin on one N, it has 1 P at 1.62 Å and 1 Y at 2.33 Å, where O had 1 P at 1.55 Å and 1 Y at 2.28 Å. At a charge of +1, it has 1 O at 1.53 Å and 1 P at 1.67 Å, where O had 1 P at 1.55 Å and 1 Y at 2.28 Å (of which 1 Y is now 2.50 Å away), and lies 0.7 Å off the site, and 2 O atoms have moved 0.6 to 0.8 Å towards the defect's site. At a charge of +2, with one unpaired electron and 64% of the atoms' spin on one N, it has 1 O at 1.35 Å and 1 P at 1.70 Å, where O had 1 P at 1.55 Å and 1 Y at 2.28 Å (of which 1 Y is now 3.72 Å away), and lies 1.9 Å off the site, and one O atom has moved 1.9 Å towards the defect's site.", "At a charge of +3, HSE06 leaves a force of 2.4 eV/Å, net of any in the perfect cell, on an atom of a localised state that misses being stable by 0.35 eV, so that state might gain up to some tenths of an eV by relaxing.", "The charge +1 is stable by only 0.09 eV, which is within this method's error, so it may not be stable at all. In the study in r²SCAN, the last hole at a charge of +2 is bound hardly more deeply, if at all, than one that traps itself in the perfect crystal, which gains 1.09 eV with its self-interaction avoided. So it may belong or pass to the host, and that charge may not be stable. HSE06 often makes so wide a gap too narrow, by a few tenths of an eV or, in the widest, by over 2 eV, so levels may lie further from one edge or both than is given, and one just inside the true gap may be missed."], "on_the_method": {"known_error": "Only two deep acceptors' levels were checked, which were 0.06 and 0.13 eV deeper than measured."}}, "run_times": {"this_property": ["Our DFT code, r²SCAN single point (16 atoms, 48 k-points): 9 s on 4 vCPUs (Intel Xeon).", "Our DFT code, HSE06 single point with band energies (16 atoms, 30 k-points, bands at 2 k-points): 37 s on 16 vCPUs (Intel Xeon).", "Our DFT code, r²SCAN single point with band energies (16 atoms, 100 k-points, bands at 4 k-points): 13 s on 4 vCPUs (Intel Xeon).", "Our DFT code, r²SCAN DFPT Γ-point phonons, permittivity and Born charges with their ground state (16 atoms, 48 k-points, further k-points of its own for the field's response): 28 s on 16 vCPUs (AMD EPYC).", "pydefect, finite-size charge corrections, 25 runs: 2 to 4 s each on 4 vCPUs, summing to 57 s.", "Its runs, timed or not, include those on the perfect crystal, and the semilocal search for the defect's structures."]}}